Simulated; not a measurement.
{"formula": "TlCuTcBr6", "space_group": "P312", "property": "refractive index and optical absorption", "method": {"name": "r²SCAN+rVV10 by independent particles, moved to HSE06's gap, without excitons, local fields, phonons or spin–orbit coupling", "program": "dft", "known_error": "We have no test on magnets, and in our tests on 54 other crystals with direct gaps over 1.2 eV, it missed the refractive index measured below the gap by 3% on average."}, "notes": ["Spin–orbit coupling, which is left out, may change the gap and this spectrum.", "The onsets share the error of HSE06's gap. In our one test on a magnet of a 4d or 5d metal HSE06's gap was about 2 eV wider than the measured one, and in 44 magnetic insulators of 3d metals it missed by 0.7 eV on average.", "The remaining notes are on the crystal's structure and ground state.", "r²SCAN binds monovalent Cu in halides too weakly against divalent Cu and the metal, by 0.3 to 0.5 eV for each Cu atom in our tests against measurement. So it makes the real CuCl, CuBr and CuI unstable, and halides with less Cu too stable.", "Without a U, the gap in r²SCAN+rVV10 of a compound with moments on an open d shell can be several times too narrow.", "r²SCAN+rVV10 can choose the wrong magnetic order, or give one to a crystal that really has none."], "caution": "Some of these results are doubtful; see the notes after them.", "structure": {"cell": {"a": 6.682, "c": 7.049}, "sites": [["Tl", "1a", 0, 0, 0], ["Cu", "1d", "1/3", "2/3", 0.5], ["Tc", "1f", "2/3", "1/3", 0.5], ["Br", "6l", 0.3728, 0.0113, 0.7054]], "relaxed_in": "r²SCAN+rVV10", "starting_structure": "a calculated one from the Alexandria database"}, "values": {"refractive_index_at_long_wavelengths": 2.58, "electronic_permittivity": 6.63, "refractive_index_at_589_nm": 2.53, "refractive_index_at_589_nm_by_polarisation": {"across c": 2.46, "along c": 2.66}, "birefringence_at_long_wavelengths": 0.244, "birefringence_at_589_nm": 0.225, "abbe_number": null, "onset_of_direct_absorption_at_1_per_μm_eV": 1.21, "onset_above_band_gap_eV": 0.05, "onset_of_direct_absorption_at_10_per_μm_eV": 1.28, "direct_absorption_at_589_nm_per_μm": 3.4, "efficiency_of_an_ideal_solar_cell_0.5_μm_thick_by_direct_absorption_percent": 27.5}, "ground_state": {"method": "r²SCAN+rVV10", "program": "dft", "energy_above_hull_meV_per_atom": 69, "magnetic_order": "antiferromagnetic"}, "notes_on_the_results": {"notes": ["Every transition is moved up by 0.85 eV, which makes the least direct gap 1.21 eV, as in HSE06. The band gap in HSE06 is 1.17 eV, and without phonons nothing is absorbed between the two.", "The transition across r²SCAN+rVV10's least direct gap is weak: its Kane energy 2|p|²/m is 0.04 eV, as a mean over polarisations. No transition at that point up to 3.0 eV higher has a mean Kane energy of 1 eV. But absorption is strong just above that gap, so the transition across the least direct gap doesn't describe the edge.", "The polarisations' onsets lie close together: their spread, from where one reaches 1 per μm to where all do, is 0.02 eV.", "Up to 8 eV, the mean ε₂, smoothed by 0.1 eV, has 6 peaks, of which the lowest in energy and the most prominent are 7.9 at 1.4 eV, 2.8 at 2.3 eV, 5.0 at 4.9 eV and 4.7 at 6.8 eV.", "Light of 589 nm lies above the direct gap, so the index there is the real part of a complex one, which we haven't tested and which can change fast with the wavelength. The mean index rises by 0.1548 from 656 to 486 nm, for an Abbe number of 10.0, which doesn't count, since the crystal absorbs at or near those wavelengths.", "Sunlight (AM1.5G) offers 41.7 mA/cm² above the band gap of 1.17 eV, of which a film 500 nm thick on a mirror, with no reflection at its front, absorbs 34.4. With only the radiative loss of a perfect absorber with that gap, a film's efficiency would be 27.5%. That is as uncertain as the absorption near the edge.", "The shift exceeds the gap that it corrects, so the strength of the absorption near the edge is uncertain. Where that absorption is strong, the index is uncertain too, even at long wavelengths. In a magnet one shift for all transitions is crude, and those within an ion's own shell, which colour many such crystals, are missing. Its magnetic order, with its orbitals, has less symmetry than the given structure, and so adds to any difference between polarisations. Domains, or warmth, would average that part out. With Tl, spin–orbit coupling could lower the edge by anything from almost nothing to about 1.2 eV, and no value from this spectrum is corrected for that. If p, d or f levels of Tl form a band edge, spin–orbit coupling mixes them, which can brighten a weak or forbidden transition, though not one that parity forbids.", "The order of its spins splits polarisations that the given structure makes alike, so the spread of the onsets is unsure, and the birefringence may owe something to that order.", "The remaining notes are on the crystal's structure and ground state.", "A non-collinear magnetic order, of which none was calculated, is likely to be lower."]}, "run_times": {"this_property": ["HSE06 single point with band energies (18 atoms, 18 k-points, bands at 6 k-points, spin-polarised): 2.1 min on 16 vCPUs (Intel Xeon).", "r²SCAN+rVV10 single point with independent-particle optics (18 atoms, 96 k-points, 195 bands, k·p interpolation between the k-points, spin-polarised): 3.5 min on 16 vCPUs (Intel Xeon).", "r²SCAN+rVV10 single point with independent-particle optics (18 atoms, 96 k-points, 1 k-point for the optics, 34 empty bands, spin-polarised): 3.4 min on 16 vCPUs (Intel Xeon).", "Together these used 2.4 vCPU-hours."]}}